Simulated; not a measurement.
{"formula": "TlCeS2Cl", "space_group": "P2_1/m", "property": "effective masses", "method": {"name": "r²SCAN+rVV10 without spin–orbit coupling or phonons, as the bare bands' conductivity masses, averaged over each edge's carriers at 300 K", "program": "The DFT code and BoltzTraP2 26.3.1"}, "notes": ["A carrier's mass is the harmonic mean over directions.", "The distance to the next band is the least at one k-point, among the states within 0.1 eV of the edge.", "A density-of-states mass gives the effective density of states at 300 K, and can lie under the conductivity mass where a band isn't parabolic.", "Spin–orbit coupling on its heavy atoms can change the masses markedly.", "Values are capped at 50 mₑ. A heavier mass is only rough, and the interpolation's noise can make it far too light.", "Coordinates of k are in the reciprocal axes of the conventional cell.", "The remaining notes are on the crystal's structure and ground state.", "Without spin–orbit coupling, a narrow gap in r²SCAN+rVV10 of a compound of Sb, Te, Hg or Tl can be too wide as well as too narrow."], "caution": "Some of these results are doubtful; see the notes after them.", "values": {"electron_mass_mₑ": "over 50", "electron_masses_by_direction_mₑ": {"along b": "over 50", "along a": "over 50", "normal to the ab plane": "over 50"}, "electron_density_of_states_mass_mₑ": 28, "effective_density_of_conduction_states_at_300_K_per_cm3": 3.7e+21, "conduction_bottom_at": "zone-boundary point k = (0.5, 0, −0.5)", "distance_to_the_next_conduction_band_eV": 0.0, "hole_mass_mₑ": 1.1, "hole_masses_by_direction_mₑ": {"along a": 0.58, "along b": 1.2, "normal to the ab plane": 17}, "hole_density_of_states_mass_mₑ": 1.9, "effective_density_of_valence_states_at_300_K_per_cm3": 6.6e+19, "valence_top_at": "zone-boundary point k = (0.5, 0, −0.5)", "distance_to_the_next_valence_band_eV": 0.01}, "structure": {"cell": {"a": 8.36, "b": 4.063, "c": 8.826, "beta": 103.42}, "sites": [["Tl", "2e", 0.1822, 0.25, 0.2459], ["Ce", "2e", 0.6806, 0.25, 0.1642], ["S", "2e", 0.1247, 0.25, 0.875], ["S", "2e", 0.5451, 0.25, 0.8441], ["Cl", "2e", 0.7773, 0.25, 0.4679]], "relaxed_in": "r²SCAN+rVV10", "starting_structure": "a calculated one from the Alexandria database"}, "ground_state": {"method": "r²SCAN+rVV10", "program": "dft", "energy_above_hull_meV_per_atom": 107, "magnetic_order": "none"}, "notes_on_the_results": {"notes": ["Electrons, whose edge lies at the zone-boundary point k = (0.5, 0, −0.5): 63 mₑ along b, 99 along a and 700 normal to the ab plane, with a harmonic mean of 110. Their density-of-states mass, with all bands and valleys, is 27.8 mₑ. At the edge's own wavevector, the next band lies 0.05 eV higher. Among the states within 0.1 eV of the edge, that vertical distance falls to zero.", "HSE06 puts the conduction bottom at zone-boundary point k = (0, 0.5, 0.5), so the electrons' masses may differ from these.", "The conduction band may be cerium's 4f, which r²SCAN misplaces."], "on_the_method": {"known_error": "We have no test on bands as narrow as its electrons', whose masses depend strongly on the functional, and whose real carriers often hop as small polarons."}}, "run_times": {"this_property": ["r²SCAN+rVV10 single point with band energies, 5 runs (10 atoms, 80 k-points): from 13 s (bands at 56 k-points) to 24 s (bands at 320 k-points) on 16 vCPUs (Intel Xeon), summing to 89 s.", "BoltzTraP2, band interpolation and Boltzmann transport (10 atoms, 16 bands, 563 irreducible k-points): 8 s on 4 vCPUs (AMD EPYC).", "Together these used 24 vCPU-minutes."]}}